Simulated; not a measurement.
{"formula": "Nb2Co2InSb", "space_group": "I-42d", "property": "Pockels effect", "method": {"name": "r²SCAN perturbation theory for χ⁽²⁾, the Raman tensors, the Born charges and the vibrations at Γ, in a clamped cell at 0 K and at low optical frequency", "program": "The DFT code, with our own scripts for combining those by Veithen, Gonze and Ghosez's formula", "known_error": "In our tests on three crystals whose gaps in r²SCAN are under 1.5 eV, CdSe's r was 0.9 times the measured one, GaAs's 1.4 times, and CuCl's had the wrong sign."}, "notes": ["r is in Voigt's notation, with x, y and z along a, b and c. Symmetry gives the entries that aren't listed, and all change sign in the inverted crystal.", "Each largest value is over all polarisations of the light and directions of the field. The field's sense, which isn't given, is the one that makes r positive, and its parts' signs follow that.", "A field E changes the refractive index n by −n³rE/2.", "The values leave out spin–orbit coupling.", "The remaining notes are on the crystal's structure and ground state.", "In an intermetallic compound, boride, carbide or silicide of a transition metal, the gap in r²SCAN can be too wide as well as too narrow."], "structure": {"cell": {"a": 5.924, "c": 11.856}, "sites": [["Nb", "8c", 0, 0, 0.2473], ["Co", "8d", 0.2622, 0.25, 0.125], ["In", "4a", 0, 0, 0], ["Sb", "4b", 0, 0, 0.5]], "relaxed_in": "r²SCAN", "starting_structure": "a calculated one from the Open Quantum Materials Database"}, "values": {"largest_r_pm_per_V": 1.86, "largest_n3r_pm_per_V": 201, "largest_n3r_over_the_permittivity_along_the_field_pm_per_V": 5.71, "of_the_largest_r": {"light_polarised": "at θ = 55° from z and φ = 45° from x", "field": "at θ = 54° from z and φ = 45° from x", "electrons_part_pm_per_V": 0.79, "ions_part_pm_per_V": 1.07, "clamped_permittivity_along_the_field": 35.2, "vibrations_that_give_most": [{"frequency_cm-1": 254, "part_pm_per_V": 0.28, "kinetic_energy": "78% on Co and 12% on Nb"}, {"frequency_cm-1": 260, "part_pm_per_V": 0.27, "kinetic_energy": "51% on Co, 26% on Nb and 23% on Sb"}, {"frequency_cm-1": 247, "part_pm_per_V": 0.19, "kinetic_energy": "46% on Co, 28% on Nb, 14% on Sb and 12% on In"}]}, "r_pm_per_V": {"r63": 1.62, "r41": 1.6}, "electrons_parts_pm_per_V": {"r63": 0.68, "r41": 0.68}, "ions_parts_pm_per_V": {"r63": 0.94, "r41": 0.92}, "refractive_indices_for_light_polarised": {"across c": 4.772, "along c": 4.761}}, "ground_state": {"method": "r²SCAN", "program": "dft", "energy_above_hull_meV_per_atom": 0, "magnetic_order": "none"}, "notes_on_the_results": {"notes": ["The electrons' response keeps r²SCAN's own gap, which is about 0.8 eV on its k-mesh, though a mesh can miss the band edges. The cell is clamped, as above its acoustic resonances, so the part that a piezoelectric strain adds is left out.", "The product n³r is largest for about the same light and field as r.", "The ratio of n³r to the clamped permittivity along the field is largest for about the same light and field as r."]}, "run_times": {"this_property": ["r²SCAN DFPT Raman tensors and χ⁽²⁾ with their ground state (12 atoms, 4×4×4 k-mesh, 7×7×7 k-mesh for the density and further k-points of its own for the field's response): 5.1 min on 16 vCPUs (Intel Xeon).", "r²SCAN DFPT Γ-point phonons, permittivity and Born charges with their ground state (12 atoms, 147 k-points, further k-points of its own for the field's response): 68 s on 16 vCPUs (AMD EPYC).", "Together these used 99 vCPU-minutes."]}}